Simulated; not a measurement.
{"formula": "Sr2Pd4AuGa3", "space_group": "P-4m2", "property": "relaxed structure and formation energy", "method": {"name": "r²SCAN", "program": "dft", "known_error": "On alloys and other crystals with few anions or none in our tests, it missed measured formation enthalpies by 0.05 eV per atom and volumes by 1.5% on average. Its competing phases and elements may have used any of our builds. Put on one zero, their energies agreed within 0.13 meV per atom in nine of ten, but about one magnetic run in fifty ended in another state."}, "notes": ["A learned potential took the relaxation's first steps, and DFT finished it. No distortion of lower symmetry was looked for, except any that an order of spins or orbitals brings, so the crystal may be unstable against one.", "The values with spin–orbit coupling rest on a further run, with no atom moved. All the others leave it out.", "The hull is built from a list of measured and predicted phases of these elements, in the same method. Most of those were relaxed by a learned potential and then loosely by DFT, which in a few left the potential's cell as it was.", "In our tests the cohesive energies of 22 transition metals missed by 0.4 eV per atom on average, and a compound carries its elements' errors in proportion.", "The states at the Fermi level are averaged over about 0.1 eV.", "A label such as Pd1 counts that element's sites, in the structure's order.", "The formation energy is relative to fcc Sr (ferromagnetic in r²SCAN, unlike the real metal; the moments lower that metal by about 8 meV per Sr atom), fcc Pd (ferromagnetic in r²SCAN, unlike the real metal; the moments lower that metal by about 10 meV per Pd atom), fcc Au and α-Ga.", "Our list of phases has no other structure of this formula, so none was compared."], "values": {"formation_energy_eV_per_atom": -0.703, "energy_above_hull_meV_per_atom": 99, "cohesive_energy_eV_per_atom": 3.9, "band_gap_eV": 0.0, "states_at_fermi_level_per_eV_per_atom": 0.46, "unenhanced_sommerfeld_coefficient_mJ_per_K2_per_mol_of_atoms": 1.09, "density_g_per_cm3": 8.25, "volume_Å3_per_atom": 20.27, "magnetic_order": "none", "formation_energy_with_spin_orbit_eV_per_atom": -0.701, "band_gap_with_spin_orbit_eV": 0.0, "states_at_fermi_level_with_spin_orbit_per_eV_per_atom": 0.47, "dimensions_of_bonding": 3, "is_polar": false, "nearest_neighbours_Å": {"Pd–Ga": 2.46, "Pd–Au": 2.68, "Sr–Pd": 3.3}, "neighbours": {"Sr": "8 Pd (4 at 3.30 and 4 at 3.42 Å), 2 Au at 3.40 Å and 6 Ga (2 at 3.40 and 4 at 3.42 Å)", "Pd1 and Pd2": "4 Ga at 2.52 Å, 4 Pd at 3.12 Å and 4 Sr at 3.42 Å", "Pd3": "3 Ga (1 at 2.46 and 2 at 2.68 Å), 2 Au at 2.68 Å and 4 Sr at 3.30 Å", "Au": "4 Pd at 2.68 Å, 4 Ga at 3.12 Å and 4 Sr at 3.40 Å [distorted cuboctahedron]", "Ga1": "4 Pd at 2.68 Å, 4 Au at 3.12 Å and 4 Sr at 3.40 Å [distorted cuboctahedron]", "Ga2": "5 Pd (1 at 2.46 and 4 at 2.52 Å) and 4 Sr at 3.42 Å"}, "shortest_distances_of_other_pairs_Å": {"Ga–Ga": 3.96}, "lowest_mixture_of_other_formulas": [{"formula": "SrPd3Ga2", "space_group": "P6/mmm", "share_of_atoms": 0.8, "formation_energy_eV_per_atom": -0.812, "structure_is_from": "OQMD"}, {"formula": "SrAu2", "space_group": "Imma", "share_of_atoms": 0.1, "formation_energy_eV_per_atom": -0.793, "structure_is_from": "the Materials Project"}, {"formula": "SrAuGa", "space_group": "Imm2", "share_of_atoms": 0.1, "formation_energy_eV_per_atom": -0.726, "structure_is_from": "OQMD"}], "energy_above_that_mixture_meV_per_atom": 99}, "structure": {"cell": {"a": 4.417, "c": 10.388}, "sites": [["Sr", "2g", 0, 0.5, 0.2516], ["Pd", "1a", 0, 0, 0], ["Pd", "1b", 0.5, 0.5, 0], ["Pd", "2g", 0, 0.5, 0.6458], ["Au", "1c", 0.5, 0.5, 0.5], ["Ga", "1d", 0, 0, 0.5], ["Ga", "2g", 0, 0.5, 0.8831]], "relaxed_in": "r²SCAN", "before_relaxation": {"source": "a calculated one from the Alexandria database", "space_group": "P-4m2", "cell": {"a": 4.433, "c": 10.597}, "sites": [["Sr", "2g", 0, 0.5, 0.2524], ["Pd", "1a", 0, 0, 0], ["Pd", "1b", 0.5, 0.5, 0], ["Pd", "2g", 0, 0.5, 0.6477], ["Au", "1c", 0.5, 0.5, 0.5], ["Ga", "1d", 0, 0, 0.5], ["Ga", "2g", 0, 0.5, 0.8819]]}}, "notes_on_the_results": {"notes": ["No lower state came from starting with parallel or opposed spins."]}, "run_times": {"relaxation_and_ground_state": ["The learned potential PET-MAD, first guess at the structure, which DFT may not use (10 atoms): 10 s on 4 vCPUs (AMD EPYC).", "r²SCAN single point, 11 runs (10 atoms): from 14 s (192 k-points, light settings) to 68 s (192 k-points, spin-polarised, light settings) on 4 vCPUs (Intel Xeon), summing to 7.0 min.", "r²SCAN single point, 2 runs (20 atoms, spin-polarised, light settings): 13 s (98 k-points) and 21 s (96 k-points) on 16 vCPUs (AMD EPYC).", "r²SCAN relaxation (10 atoms, 196 k-points, 4 steps): 10 s on 16 vCPUs (AMD EPYC).", "r²SCAN single point with band energies (10 atoms, 256 k-points, bands at 115 k-points): 9 s on 16 vCPUs (AMD EPYC).", "r²SCAN single point with density of states (10 atoms, 147 k-points, 1,176-point k-mesh for the density of states): 21 s on 16 vCPUs (Intel Xeon).", "r²SCAN+SOC single point with density of states (10 atoms, 147 k-points, 1,176-point k-mesh for the density of states): 50 s on 16 vCPUs (Intel Xeon).", "Together these used 62 vCPU-minutes."]}}